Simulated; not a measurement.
{"formula": "NaAl(CO3)(OH)2", "space_group": "Imma", "property": "orbital make-up of the electronic states", "method": {"name": "r²SCAN, with Löwdin's projections of the states", "program": "our DFT code", "known_error": "In our tests on 61 crystals, our DFT code and VASP agreed within 0.05 eV on a centre and 1 point on a share nine times in ten, but another choice of orbitals often changes a share by 10 to 60% of itself, and typically moves a centre by 0.1 eV, or by 0.3 for an early metal's d and 0.7 for a metal's p."}, "notes": ["Our DFT code projects the states on free atoms' orbitals, made orthogonal by Löwdin's method, and our own script averages over energy, so counts and shares are approximate.", "A shell's centre is the mean energy of the middle 80% of its filled states, over all its element's atoms, and its marks are the means around their 10% and 90% points. Its count includes its share of the bonds, so a formally empty shell has one too.", "What a shell has below the lowest energy that is counted, as in the 2s bands of N, O and F, is left out, so its count can be short.", "Energies are from the valence-band top, and states are counted down to −12 eV. A shell may have gaps between its marks, so its centre is a mean and needn't be a level. Weight in a distant band can pull a mark far out, and the centre too.", "The shares of the highest filled and the lowest empty state are means over any states that are degenerate with them. Those within 0.3 eV can differ, since a flatter band nearby can outweigh that state.", "The remaining notes are on the crystal's structure and ground state.", "The gap in r²SCAN is typically 20 to 30% too narrow, by our tests."], "caution": "Some of these results are doubtful; see the notes after them.", "structure": {"cell": {"a": 5.577, "b": 6.731, "c": 10.38}, "sites": [["Na", "4a", 0, 0, 0], ["Al", "4c", 0.25, 0.25, 0.25], ["H", "8h", 0, 0.0502, 0.72], ["C", "4e", 0, 0.25, 0.4983], ["O", "4e", 0, 0.25, 0.6192], ["O", "8h", 0, 0.0677, 0.2246], ["O", "8i", 0.2018, 0.25, 0.4352]], "relaxed_in": "r²SCAN", "starting_structure": "a calculated one from the Materials Project"}, "values": {"filled_shells": {"Al 3p": {"electrons_per_atom": 0.7, "centre_eV": -4.94, "lower_mark_eV": -8.2, "upper_mark_eV": -2.1}, "H 1s": {"electrons_per_atom": 0.3, "centre_eV": -6.32, "lower_mark_eV": -8.3, "upper_mark_eV": -4.4}, "C 2p": {"electrons_per_atom": 1.4, "centre_eV": -5.79, "lower_mark_eV": -7.1, "upper_mark_eV": -4.3}, "O 2p": {"electrons_per_atom": 5.0, "centre_eV": -3.05, "lower_mark_eV": -7.2, "upper_mark_eV": -0.6}}, "shares_within_0.3_eV_of_the_valence_band_top_percent": {"O 2p": 97, "Al 3p": 1, "the rest": 2}, "shares_within_0.3_eV_of_the_conduction_band_bottom_percent": {"C 2p": 17, "O 2p": 11, "H 1s": 6, "Al 3p": 3, "the rest": 64}, "shares_of_the_highest_filled_state_percent": {"O 2p": 98, "the rest": 1}, "shares_of_the_lowest_empty_state_percent": {"H 1s": 6, "the rest": 93}}, "ground_state": {"method": "r²SCAN", "program": "our DFT code", "energy_above_hull_meV_per_atom": 0, "magnetic_order": "none"}, "notes_on_the_results": {"notes": ["The rest of the states lies in shells that aren't named, such as most elements' outer s, or in no orbital, as between the atoms. At the conduction-band bottom it is so large that the named shells are a poor description. Most metals' empty p shells aren't projected on, so their neighbours' counts and shares take in part of that weight.", "The remaining notes are on the crystal's structure and ground state.", "The crystal's relaxation began in space group Ima2 with 20 atoms in the primitive cell, and ended within 0.03 Å of the higher symmetry of space group Imma."]}, "run_times": {"this_property": ["Our DFT code, r²SCAN single point with density of states (20 atoms, 5×5×5 k-mesh, 11×11×11 k-mesh for the density of states): 16 s on 16 vCPUs (AMD EPYC)."]}}